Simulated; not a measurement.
{"material": "amorphous SiO₂/largely crystalline HfO₂ with an oxide layer of 75% B and 25% Lu", "family": "dipole layers between amorphous silica and largely crystalline hafnia", "design": {"dopant": "Lu", "codopant": "B", "share": 75}, "added_cations_1e14_per_cm2": {"B": 5.44, "Lu": 1.81}, "method": "Learned potentials made this structure. NEP89 quenched the two films, and PET-MAD relaxed them, and then, with every mass set to 25 u, melted the middle of the stack at 5000 K, held it at 3200 K for 4.5 ps, cooled it to 1400 K in 9 ps and then to 100 K, and relaxed it. r²SCAN at 500 eV (PAW, Γ point, dipole correction) then relaxed it for up to 12 steps, towards 0.12 eV/Å. Atoms tagged 0 stayed where the potentials put them, and those tagged 2 moved as one body. The undoped stacks' and crystalline oxides' values were calculated beforehand in the DFT code, with the same PAW files. A threshold shift is the vacuum step of a blank, which is the same stack with a layer of HfO₂, less this stack's.", "check_against_measurements": "This method missed its check: for six elements, differences between mean shifts were 0.32 V off, where 0.25 was allowed and predicting no change gives 0.44. That supports a large change's direction, and not its size. The other quantities are unchecked. No measured shift was compared for B. No measured shift was compared for Lu.", "limits": "There is no silicon channel, gate metal or fixed charge, and the layer was put at the interface by hand. The potentials have no explicit long-range electrostatics. PET-MAD's energies favour large dipoles more than r²SCAN's do, so it probably exaggerates differences between layers. The slab's free faces can set its gap. The melt's height is fixed by an assumed volume for each oxide, which the added thickness mostly repeats.", "note": "This is one small glass. Its step scatters from glass to glass by 0.6 to 1.2 V, depending on the layer, so only the mean of many is a prediction. A state's shares are as the DFT code divides it among the atoms, and another division would give other shares.", "zero_of_the_shifts": "The blank only adds HfO₂ to HfO₂, which should shift nothing, yet its vacuum step lies 0.26 ± 0.05 V from that of the stack with no layer, for an unknown cause. So the zero of these shifts is unsure by about that much, and those from the blank were mostly more negative than the measured ones. This layer's mean shift is negative from the blank and positive from the stack with no layer, so the calculation doesn't show which way it moves a threshold.", "threshold_shift_of_all_cells_V": {"mean": -0.133, "standard_error": 0.079, "cells": 128, "mean_from_the_stack_with_no_layer": 0.132}, "r2SCAN": {"vacuum_step_hafnia_less_silica_eV": -3.15, "slab_gap_eV": 3.578, "highest_filled_state_shares": {"Si": 0.01, "O": 0.88, "Hf": 0.0, "B": 0.11, "Lu": 0.0}, "lowest_empty_state_shares": {"Si": 0.0, "O": 0.39, "Hf": 0.61, "B": 0.0, "Lu": 0.0}, "threshold_shift_V": 0.845, "largest_force_left_eV_per_angstrom": 0.105, "dopants": {"B": {"effective_coordination_number": 2.77, "oxygen_bond_angstrom": 1.35, "share_of_its_oxygens_on_Si": 0.31, "share_of_its_oxygens_on_Hf": 0.56}, "Lu": {"effective_coordination_number": 5.93, "oxygen_bond_angstrom": 2.255, "share_of_its_oxygens_on_Si": 0.31, "share_of_its_oxygens_on_Hf": 0.85}}, "Si_O_Si_bridges": 38, "oxygens_on_one_Si": 20, "O_O_bonds": 0}, "structure_from_the_learned_potentials": {"cell_angstrom": [10.5, 10.5, 29.0], "elements": "Si O Si Si Si O O Si O O Si O O O O O Si O Si O O O O Si O Si Si O O O O Si O O O Si Si Si O O O Si Si Si Si O Si O O O O O O Si O O Si O O O O O O O O O Si O O Si O O Hf Hf O O O O Hf O Hf O O O O O O O Hf O O O O Hf Hf O O O Hf Hf O O Hf Hf O O O Hf O O O O O O O Hf Hf O Hf O O O O O O O O Hf O Hf O Hf Hf O O Hf O Hf O Hf O Hf Hf O B B O O O O B O O O O O Lu B B O O B O Lu", "tags": "00010100000110000111010101100011010000111011011010101100001101001110101121222121112211121121222212212221221122112221221111221112121121122122111111111111111111111111", "positions_angstrom": [[4.517, 4.554, 6.294], [3.075, 4.313, 6.988], [4.161, 9.939, 6.311], [5.236, 7.658, 10.549], [8.043, 7.101, 6.377], [4.109, 1.014, 10.353], [4.951, 3.144, 5.638], [3.866, 0.668, 8.792], [1.1, 3.578, 8.654], [8.564, 9.489, 8.743], [5.426, 1.963, 6.655], [8.24, 7.845, 13.869], [0.5, 1.854, 15.146], [9.339, 2.092, 8.382], [1.422, 2.11, 6.547], [8.844, 5.83, 5.78], [1.598, 0.598, 7.128], [2.231, 3.486, 15.561], [3.154, 1.766, 11.464], [6.402, 8.717, 10.203], [9.036, 8.365, 6.439], [4.697, 3.886, 15.867], [6.899, 2.22, 7.22], [6.244, 4.245, 15.372], [2.257, 0.732, 8.606], [5.609, 2.576, 13.103], [7.877, 9.435, 10.206], [7.51, 6.721, 7.875], [4.508, 1.939, 8.009], [8.569, 0.456, 6.486], [10.497, 7.174, 12.464], [9.382, 8.333, 12.801], [5.689, 4.797, 7.401], [2.628, 6.504, 12.998], [2.621, 10.382, 6.092], [6.006, 6.187, 8.173], [9.541, 4.578, 6.496], [8.461, 1.982, 7.001], [5.648, 6.27, 9.766], [4.908, 7.551, 12.122], [8.782, 8.702, 11.323], [9.264, 9.726, 7.276], [3.924, 7.403, 13.44], [1.04, 6.174, 13.185], [1.624, 3.633, 7.101], [2.053, 2.896, 11.053], [6.616, 0.187, 14.326], [5.227, 0.574, 5.84], [3.779, 8.146, 9.95], [0.638, 4.596, 6.237], [0.8, 4.662, 12.644], [5.017, 7.252, 7.453], [10.234, 9.6, 13.393], [7.076, 8.889, 18.53], [9.304, 4.631, 8.13], [4.519, 5.859, 5.303], [5.155, 7.275, 5.826], [0.322, 10.137, 7.32], [5.86, 9.376, 14.788], [2.366, 0.56, 12.162], [6.736, 7.377, 5.442], [0.087, 2.094, 12.602], [4.384, 8.617, 5.405], [4.37, 9.854, 7.951], [7.238, 8.329, 17.056], [9.963, 3.607, 10.604], [0.622, 3.33, 11.724], [8.979, 3.137, 5.979], [0.663, 6.315, 14.774], [10.008, 3.449, 9.015], [1.218, 9.168, 18.055], [6.173, 3.928, 13.774], [3.687, 2.751, 22.176], [1.876, 6.249, 19.668], [8.93, 1.34, 21.691], [3.689, 1.379, 23.651], [1.94, 3.869, 21.874], [3.53, 5.208, 19.55], [0.188, 2.754, 22.172], [5.577, 9.568, 18.746], [5.22, 0.976, 19.646], [10.429, 3.822, 16.192], [5.436, 1.34, 21.69], [3.685, 6.639, 23.622], [2.81, 3.088, 17.995], [0.28, 2.41, 20.035], [3.402, 0.042, 19.4], [1.942, 9.126, 21.862], [5.417, 6.122, 19.479], [7.078, 2.136, 20.013], [7.188, 4.2, 23.695], [9.318, 6.531, 17.602], [3.684, 4.197, 23.697], [0.191, 8.009, 22.143], [5.436, 5.347, 23.26], [8.936, 3.866, 21.88], [1.872, 0.898, 17.482], [3.693, 9.435, 23.681], [8.94, 0.084, 23.268], [0.242, 5.744, 16.547], [5.435, 3.867, 21.885], [0.19, 4.199, 23.689], [7.19, 8.006, 22.147], [3.561, 4.725, 17.354], [0.187, 6.639, 23.614], [5.433, 6.594, 21.668], [0.171, 5.245, 19.675], [6.741, 7.612, 15.202], [5.445, 9.124, 21.866], [1.94, 6.599, 21.664], [1.908, 7.49, 8.389], [0.351, 10.333, 19.892], [7.185, 1.381, 23.652], [0.192, 9.437, 23.681], [0.19, 1.38, 23.642], [9.185, 1.132, 19.529], [3.692, 8.007, 22.144], [7.185, 6.639, 23.623], [6.899, 3.259, 18.273], [3.378, 7.801, 19.983], [5.507, 1.456, 14.338], [7.034, 10.488, 12.754], [8.932, 6.595, 21.665], [7.194, 9.436, 23.686], [7.237, 3.228, 16.215], [5.415, 4.621, 18.149], [8.769, 2.516, 18.16], [1.939, 5.347, 23.253], [0.305, 7.911, 19.898], [7.185, 2.753, 22.178], [3.832, 2.426, 20.158], [0.976, 0.594, 13.522], [8.937, 5.347, 23.255], [10.065, 0.376, 17.458], [7.155, 7.652, 19.704], [5.443, 0.085, 23.27], [1.943, 1.343, 21.689], [8.957, 6.187, 19.509], [8.94, 9.124, 21.863], [1.943, 0.085, 23.267], [8.011, 10.057, 19.106], [2.092, 1.697, 19.445], [3.725, 8.843, 18.227], [4.892, 6.865, 14.595], [2.848, 7.793, 9.106], [0.853, 0.014, 17.558], [4.138, 2.613, 12.465], [1.956, 6.1, 17.545], [6.673, 2.176, 11.948], [7.621, 0.514, 10.55], [3.223, 9.636, 15.028], [4.754, 7.105, 17.908], [3.591, 9.35, 16.325], [7.378, 5.007, 19.496], [3.205, 8.79, 13.963], [6.89, 5.664, 15.69], [3.605, 1.849, 16.198], [7.122, 0.902, 11.744], [0.59, 9.138, 19.322], [2.671, 0.394, 14.848], [5.427, 1.84, 17.88], [0.957, 3.07, 15.59], [7.892, 0.555, 15.185], [9.067, 1.883, 16.144]]}, "structure_after_r2SCAN": {"cell_angstrom": [10.5, 10.5, 29.0], "elements": "Si O Si Si Si O O Si O O Si O O O O O Si O Si O O O O Si O Si Si O O O O Si O O O Si Si Si O O O Si Si Si Si O Si O O O O O O Si O O Si O O O O O O O O O Si O O Si O O Hf Hf O O O O Hf O Hf O O O O O O O Hf O O O O Hf Hf O O O Hf Hf O O Hf Hf O O O Hf O O O O O O O Hf Hf O Hf O O O O O O O O Hf O Hf O Hf Hf O O Hf O Hf O Hf O Hf Hf O B B O O O O B O O O O O Lu B B O O B O Lu", "tags": "00010100000110000111010101100011010000111011011010101100001101001110101121222121112211121121222212212221221122112221221111221112121121122122111111111111111111111111", "positions_angstrom": [[4.517, 4.554, 6.294], [3.075, 4.313, 6.988], [4.161, 9.939, 6.311], [5.263, 7.578, 10.546], [8.043, 7.101, 6.377], [4.159, 0.931, 10.355], [4.951, 3.144, 5.638], [3.866, 0.668, 8.792], [1.1, 3.578, 8.654], [8.564, 9.489, 8.743], [5.426, 1.963, 6.655], [8.307, 7.523, 13.807], [0.604, 1.5, 15.12], [9.339, 2.092, 8.382], [1.422, 2.11, 6.547], [8.844, 5.83, 5.78], [1.598, 0.598, 7.128], [2.377, 3.063, 15.621], [3.208, 1.598, 11.502], [6.449, 8.62, 10.224], [9.036, 8.365, 6.439], [4.835, 3.493, 15.924], [6.899, 2.22, 7.22], [6.377, 3.892, 15.449], [2.257, 0.732, 8.606], [5.63, 2.286, 13.194], [7.958, 9.261, 10.217], [7.51, 6.721, 7.875], [4.508, 1.939, 8.009], [8.569, 0.456, 6.486], [10.575, 6.852, 12.437], [9.454, 8.016, 12.735], [5.689, 4.797, 7.401], [2.705, 6.137, 12.968], [2.621, 10.382, 6.092], [6.006, 6.187, 8.173], [9.541, 4.578, 6.496], [8.461, 1.982, 7.001], [5.648, 6.2, 9.757], [4.941, 7.357, 12.103], [8.857, 8.403, 11.262], [9.264, 9.726, 7.276], [3.989, 7.061, 13.398], [1.11, 5.861, 13.183], [1.624, 3.633, 7.101], [2.084, 2.689, 11.075], [6.623, -0.142, 14.366], [5.227, 0.574, 5.84], [3.823, 8.128, 9.978], [0.638, 4.596, 6.237], [0.814, 4.332, 12.747], [5.017, 7.252, 7.453], [10.304, 9.28, 13.34], [7.147, 8.339, 18.54], [9.304, 4.631, 8.13], [4.519, 5.859, 5.303], [5.155, 7.275, 5.826], [0.322, 10.137, 7.32], [5.93, 9.06, 14.954], [2.481, 0.344, 12.191], [6.736, 7.377, 5.442], [0.128, 1.778, 12.55], [4.384, 8.617, 5.405], [4.37, 9.854, 7.951], [7.351, 7.853, 17.053], [10.001, 3.482, 10.622], [0.631, 3.073, 11.729], [8.979, 3.137, 5.979], [0.768, 6.044, 14.782], [10.008, 3.449, 9.015], [1.237, 8.614, 18.063], [6.286, 3.598, 13.856], [3.789, 2.125, 22.196], [1.953, 5.665, 19.688], [9.032, 0.714, 21.711], [3.791, 0.753, 23.67], [2.042, 3.243, 21.894], [3.607, 4.646, 19.603], [0.29, 2.129, 22.191], [5.614, 8.94, 18.748], [5.346, 0.372, 19.638], [10.568, 3.45, 16.206], [5.538, 0.715, 21.71], [3.787, 6.013, 23.641], [2.95, 2.536, 18.015], [0.391, 1.804, 20.061], [3.493, -0.517, 19.366], [2.044, 8.5, 21.882], [5.498, 5.566, 19.491], [7.169, 1.584, 20.05], [7.29, 3.574, 23.714], [9.44, 6.052, 17.653], [3.786, 3.571, 23.716], [0.293, 7.383, 22.162], [5.538, 4.721, 23.28], [9.038, 3.24, 21.899], [1.893, 0.368, 17.516], [3.796, 8.809, 23.7], [9.042, -0.541, 23.288], [0.347, 5.375, 16.518], [5.538, 3.241, 21.904], [0.292, 3.573, 23.709], [7.292, 7.38, 22.166], [3.647, 4.227, 17.391], [0.289, 6.013, 23.634], [5.535, 5.968, 21.688], [0.256, 4.651, 19.74], [6.823, 7.248, 15.148], [5.547, 8.498, 21.885], [2.042, 5.973, 21.684], [1.984, 7.627, 8.326], [0.344, 9.713, 19.928], [7.287, 0.755, 23.672], [0.294, 8.811, 23.7], [0.292, 0.754, 23.661], [9.266, 0.576, 19.54], [3.794, 7.381, 22.164], [7.287, 6.013, 23.643], [6.991, 2.72, 18.316], [3.476, 7.225, 20.001], [5.494, 1.13, 14.416], [6.928, 10.124, 12.781], [9.034, 5.97, 21.685], [7.296, 8.81, 23.705], [7.374, 2.87, 16.284], [5.475, 4.024, 18.249], [8.876, 1.999, 18.2], [2.041, 4.721, 23.273], [0.396, 7.311, 19.919], [7.287, 2.127, 22.197], [3.966, 1.818, 20.179], [1.034, 0.284, 13.473], [9.039, 4.721, 23.275], [10.091, -0.177, 17.442], [7.244, 7.089, 19.697], [5.545, -0.541, 23.289], [2.046, 0.717, 21.709], [9.069, 5.615, 19.527], [9.042, 8.498, 21.883], [2.045, -0.541, 23.286], [7.995, 9.55, 19.173], [2.218, 1.151, 19.428], [3.763, 8.263, 18.214], [5.008, 6.52, 14.509], [2.906, 7.863, 9.084], [0.88, -0.53, 17.57], [4.165, 2.411, 12.559], [2.032, 5.605, 17.577], [6.692, 1.861, 12.064], [7.801, 0.304, 10.711], [3.216, 9.199, 15.055], [4.767, 6.479, 17.888], [3.576, 8.853, 16.342], [7.482, 4.45, 19.51], [3.229, 8.398, 13.964], [6.99, 5.327, 15.751], [3.754, 1.364, 16.199], [7.152, 0.6, 11.845], [0.622, 8.55, 19.33], [2.696, -0.03, 14.891], [5.556, 1.256, 17.882], [1.089, 2.689, 15.603], [7.951, 0.295, 15.112], [9.196, 1.478, 16.166]]}, "run_times": ["melt and quench of 2 cells with the learned potential PET-MAD, 64 runs (164 atoms): 1,990 to 3,538 s each on 4 vCPUs (AMD EPYC, Intel Xeon).", "r²SCAN relaxation, 128 runs (164 atoms): 103 to 1,039 s each on 16 vCPUs (AMD EPYC, Intel Xeon).", "HSE06 single point, 4 runs (164 atoms): 439 to 869 s each on 16 vCPUs (AMD EPYC, Intel Xeon)."]}